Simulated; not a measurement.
{"material": "amorphous AlScO₃ on GaN", "family": "amorphous insulators on GaN and silicon carbide", "design": {"channel": "GaN", "host": "Sc", "guest": "Al", "share": 0.5, "nitrogen": 0}, "what": "one periodic stack of amorphous AlScO₃ and GaN(0001), with two interfaces", "formula": "Al24Ga120Sc24H18N120O81", "method": "Quenched from the melt with the learned potential PET-MAD, and partly relaxed in r²SCAN with the channel's inner planes held. The barriers use this stack's line-up, HSE06 edges for the channel, and dielectric-dependent PBE0 edges for the vibrating glass. The channel is two mirrored halves, whose backs are capped with hydrogen and face each other across a gap.", "check_against_measurements": {"summary": "Barriers for holes were compared with 18 photoemission values from three groups, mostly of simple oxides on GaN. A change of insulator within one group's values was 0.63 eV off, against 1.03 eV for predicting no change, but among the metal oxides alone it was hardly better than predicting no change. Barriers for electrons failed the same check (1.6 eV off, no better than no change), and oxynitrides, the interface's own dipole and the other properties are unchecked.", "properties": {"barrier for holes": {"bar": "missed, with an error in a change of 0.63 eV, where 0.5 was allowed and predicting no change gives 1.03", "least_change_taken_as_resolved": "0.65 eV"}}, "failed": {"barrier for electrons": "an error in a change of 1.63 eV, against a bar of 0.50 and 1.60 for predicting no change"}}, "known_limit": "Against 12 measured cases on GaN and SiC, ten of this method's conduction edges were within about 0.8 eV, as often high as low. MgO's was about 3 eV too low, and that of an oxide of Al and Ti 1.5 eV too high. So a change in the barrier for electrons between insulators was no better than predicting none.", "caveats": ["By our own rule, a cell is partly crystallised if its cations' strongest Bragg peak is over half a perfect crystal's. Glassy ones have 0.15 to 0.4 of it, and some lie between.", "The hybrid's gaps of these glasses can miss those of real films by about 2 eV either way. Silica's is 9.9 eV against a measured 8.9 (Afanas'ev and Stesmans, 2000), and MgO's barriers on GaN are 2.3 eV for holes and 0.1 for electrons, against a measured 1.2 and 2.8 (Supardan and colleagues, 2019)."], "against_photoemission": "This very pair wasn't compared. In the check's Al₂O₃ on GaN, the insulator's conduction edge over the channel's valence edge is 0.13 eV above the median of 3 series of measurements (whose values span 0.8 eV), and the barrier for holes is within 0.1 eV of the median of 2 series of measurements (whose values span 0.8 eV). In the check's Al₀.₆₄Ti₀.₃₆O₁.₆₈ on GaN, the insulator's conduction edge over the channel's valence edge is 1.55 eV above one group's measured value, and the barrier for holes is 0.66 eV above one group's measured value. This design may miss by another amount.", "quench_ps": 13.8, "partly_crystallised": false, "strongest_bragg_peak_of_the_cations": 0.237, "barriers_ev": {"electrons": 2.007, "holes": 1.371}, "r2scan_gap_at_one_k_point_ev": 2.385, "largest_force_left_ev_angstrom": 0.118, "structure_from_learned_potential": {"lattice_angstrom": [[9.567, 5.524, 0.0], [-9.567, 5.524, 0.0], [0.0, 0.0, 46.137]], "sites_fractional": [["Ga", 0.0029, 0.4994, 0.6047], ["Ga", 0.1679, 0.8356, 0.6065], ["Ga", 0.9993, 0.0013, 0.6072], ["Ga", 0.1686, 0.3316, 0.6076], ["Ga", 0.3349, 0.6688, 0.6065], ["Ga", 0.3376, 0.1662, 0.6101], ["Ga", 0.4997, 0.5016, 0.6078], ["Ga", 0.6645, 0.8323, 0.6109], ["Ga", 0.4972, 0.9963, 0.6083], ["Ga", 0.667, 0.3355, 0.6076], ["Ga", 0.8358, 0.6672, 0.6106], ["Ga", 0.8388, 0.1666, 0.6077], ["N", 0.1676, 0.6697, 0.5931], ["N", 0.3359, 0.0019, 0.5938], ["N", 0.1703, 0.1652, 0.595], ["N", 0.3318, 0.4993, 0.5937], ["N", 0.5014, 0.8345, 0.5936], ["N", 0.5006, 0.3322, 0.5938], ["N", 0.6709, 0.6688, 0.5956], ["N", 0.8318, 0.9978, 0.5944], ["N", 0.6688, 0.1667, 0.5961], ["N", 0.8337, 0.5018, 0.5945], ["N", 0.9975, 0.8333, 0.5944], ["N", 0.0019, 0.3306, 0.5929], ["Ga", 0.1675, 0.6677, 0.5512], ["Ga", 0.3342, 0.001, 0.5518], ["Ga", 0.1679, 0.1665, 0.5522], ["Ga", 0.3332, 0.4998, 0.5516], ["Ga", 0.5009, 0.8338, 0.5518], ["Ga", 0.4996, 0.3328, 0.552], ["Ga", 0.6678, 0.6675, 0.5528], ["Ga", 0.8323, 0.9989, 0.5521], ["Ga", 0.6668, 0.1665, 0.5524], ["Ga", 0.8327, 0.5008, 0.5519], ["Ga", 0.9989, 0.8328, 0.552], ["Ga", 0.0002, 0.3323, 0.5511], ["N", 0.0, 0.5, 0.538], ["N", 0.1667, 0.8333, 0.538], ["N", 0.0, 0.0, 0.538], ["N", 0.1667, 0.3333, 0.538], ["N", 0.3333, 0.6667, 0.538], ["N", 0.3333, 0.1667, 0.538], ["N", 0.5, 0.5, 0.538], ["N", 0.6667, 0.8333, 0.538], ["N", 0.5, 0.0, 0.538], ["N", 0.6667, 0.3333, 0.538], ["N", 0.8333, 0.6667, 0.538], ["N", 0.8333, 0.1667, 0.538], ["Ga", 0.0, 0.5, 0.4955], ["Ga", 0.1667, 0.8333, 0.4955], ["Ga", 0.0, 0.0, 0.4955], ["Ga", 0.1667, 0.3333, 0.4955], ["Ga", 0.3333, 0.6667, 0.4955], ["Ga", 0.3333, 0.1667, 0.4955], ["Ga", 0.5, 0.5, 0.4955], ["Ga", 0.6667, 0.8333, 0.4955], ["Ga", 0.5, 0.0, 0.4955], ["Ga", 0.6667, 0.3333, 0.4955], ["Ga", 0.8333, 0.6667, 0.4955], ["Ga", 0.8333, 0.1667, 0.4955], ["N", 0.1667, 0.6667, 0.4817], ["N", 0.3333, 1.0, 0.4817], ["N", 0.1667, 0.1667, 0.4817], ["N", 0.3333, 0.5, 0.4817], ["N", 0.5, 0.8333, 0.4817], ["N", 0.5, 0.3333, 0.4817], ["N", 0.6667, 0.6667, 0.4817], ["N", 0.8333, 1.0, 0.4817], ["N", 0.6667, 0.1667, 0.4817], ["N", 0.8333, 0.5, 0.4817], ["N", 0.0, 0.8333, 0.4817], ["N", 1.0, 0.3333, 0.4817], ["Ga", 0.1667, 0.6667, 0.4393], ["Ga", 0.3333, 1.0, 0.4393], ["Ga", 0.1667, 0.1667, 0.4393], ["Ga", 0.3333, 0.5, 0.4393], ["Ga", 0.5, 0.8333, 0.4393], ["Ga", 0.5, 0.3333, 0.4393], ["Ga", 0.6667, 0.6667, 0.4393], ["Ga", 0.8333, 1.0, 0.4393], ["Ga", 0.6667, 0.1667, 0.4393], ["Ga", 0.8333, 0.5, 0.4393], ["Ga", 0.0, 0.8333, 0.4393], ["Ga", 1.0, 0.3333, 0.4393], ["N", 0.0, 0.5, 0.4254], ["N", 0.1667, 0.8333, 0.4254], ["N", 0.0, 0.0, 0.4254], ["N", 0.1667, 0.3333, 0.4254], ["N", 0.3333, 0.6667, 0.4254], ["N", 0.3333, 0.1667, 0.4254], ["N", 0.5, 0.5, 0.4254], ["N", 0.6667, 0.8333, 0.4254], ["N", 0.5, 0.0, 0.4254], ["N", 0.6667, 0.3333, 0.4254], ["N", 0.8333, 0.6667, 0.4254], ["N", 0.8333, 0.1667, 0.4254], ["Ga", 0.0, 0.5, 0.383], ["Ga", 0.1667, 0.8333, 0.383], ["Ga", 0.0, 0.0, 0.383], ["Ga", 0.1667, 0.3333, 0.383], ["Ga", 0.3333, 0.6667, 0.383], ["Ga", 0.3333, 0.1667, 0.383], ["Ga", 0.5, 0.5, 0.383], ["Ga", 0.6667, 0.8333, 0.383], ["Ga", 0.5, 0.0, 0.383], ["Ga", 0.6667, 0.3333, 0.383], ["Ga", 0.8333, 0.6667, 0.383], ["Ga", 0.8333, 0.1667, 0.383], ["N", 0.1667, 0.6667, 0.3691], ["N", 0.3333, 1.0, 0.3691], ["N", 0.1667, 0.1667, 0.3691], ["N", 0.3333, 0.5, 0.3691], ["N", 0.5, 0.8333, 0.3691], ["N", 0.5, 0.3333, 0.3691], ["N", 0.6667, 0.6667, 0.3691], ["N", 0.8333, 1.0, 0.3691], ["N", 0.6667, 0.1667, 0.3691], ["N", 0.8333, 0.5, 0.3691], ["N", 0.0, 0.8333, 0.3691], ["N", 1.0, 0.3333, 0.3691], ["H", 0.3333, 1.0, 0.347], ["H", 0.1667, 0.1667, 0.347], ["H", 0.3333, 0.5, 0.347], ["H", 0.5, 0.8333, 0.347], ["H", 0.6667, 0.6667, 0.347], ["H", 0.6667, 0.1667, 0.347], ["H", 0.8333, 0.5, 0.347], ["H", 0.0, 0.8333, 0.347], ["H", 1.0, 0.3333, 0.347], ["Ga", 0.0046, 0.4963, 0.9981], ["Ga", 0.1673, 0.8364, 0.0027], ["Ga", 0.0009, 0.993, 0.9991], ["Ga", 0.1761, 0.3328, 0.9992], ["Ga", 0.3349, 0.6697, 0.0003], ["Ga", 0.3387, 0.1653, 0.9988], ["Ga", 0.5046, 0.4981, 0.9988], ["Ga", 0.6652, 0.8298, 0.0009], ["Ga", 0.5002, 0.998, 0.9997], ["Ga", 0.6734, 0.3339, 0.0], ["Ga", 0.8401, 0.6631, 0.0037], ["Ga", 0.8379, 0.1649, 1.0], ["N", 0.1659, 0.6654, 0.0136], ["N", 0.3371, 0.0016, 0.0148], ["N", 0.1684, 0.1625, 0.0122], ["N", 0.3399, 0.5034, 0.0135], ["N", 0.5007, 0.8328, 0.014], ["N", 0.505, 0.333, 0.0138], ["N", 0.6695, 0.6647, 0.0135], ["N", 0.8351, 0.9965, 0.0135], ["N", 0.6696, 0.1641, 0.0132], ["N", 0.8399, 0.4941, 0.0149], ["N", 0.0008, 0.8335, 0.0161], ["N", 0.0069, 0.3311, 0.0132], ["Ga", 0.1659, 0.6657, 0.0561], ["Ga", 0.3344, 0.0011, 0.0565], ["Ga", 0.1669, 0.1659, 0.0555], ["Ga", 0.3345, 0.5005, 0.0559], ["Ga", 0.4999, 0.8335, 0.0564], ["Ga", 0.5007, 0.3333, 0.0559], ["Ga", 0.6662, 0.666, 0.0562], ["Ga", 0.834, 0.9998, 0.056], ["Ga", 0.667, 0.1663, 0.0558], ["Ga", 0.8344, 0.4982, 0.0567], ["Ga", 0.0003, 0.8342, 0.0574], ["Ga", 0.0011, 0.3334, 0.0557], ["N", 0.0, 0.5, 0.0702], ["N", 0.1667, 0.8333, 0.0702], ["N", 0.0, 0.0, 0.0702], ["N", 0.1667, 0.3333, 0.0702], ["N", 0.3333, 0.6667, 0.0702], ["N", 0.3333, 0.1667, 0.0702], ["N", 0.5, 0.5, 0.0702], ["N", 0.6667, 0.8333, 0.0702], ["N", 0.5, 0.0, 0.0702], ["N", 0.6667, 0.3333, 0.0702], ["N", 0.8333, 0.6667, 0.0702], ["N", 0.8333, 0.1667, 0.0702], ["Ga", 0.0, 0.5, 0.1126], ["Ga", 0.1667, 0.8333, 0.1126], ["Ga", 0.0, 0.0, 0.1126], ["Ga", 0.1667, 0.3333, 0.1126], ["Ga", 0.3333, 0.6667, 0.1126], ["Ga", 0.3333, 0.1667, 0.1126], ["Ga", 0.5, 0.5, 0.1126], ["Ga", 0.6667, 0.8333, 0.1126], ["Ga", 0.5, 0.0, 0.1126], ["Ga", 0.6667, 0.3333, 0.1126], ["Ga", 0.8333, 0.6667, 0.1126], ["Ga", 0.8333, 0.1667, 0.1126], ["N", 0.1667, 0.6667, 0.1265], ["N", 0.3333, 1.0, 0.1265], ["N", 0.1667, 0.1667, 0.1265], ["N", 0.3333, 0.5, 0.1265], ["N", 0.5, 0.8333, 0.1265], ["N", 0.5, 0.3333, 0.1265], ["N", 0.6667, 0.6667, 0.1265], ["N", 0.8333, 1.0, 0.1265], ["N", 0.6667, 0.1667, 0.1265], ["N", 0.8333, 0.5, 0.1265], ["N", 0.0, 0.8333, 0.1265], ["N", 1.0, 0.3333, 0.1265], ["Ga", 0.1667, 0.6667, 0.1689], ["Ga", 0.3333, 1.0, 0.1689], ["Ga", 0.1667, 0.1667, 0.1689], ["Ga", 0.3333, 0.5, 0.1689], ["Ga", 0.5, 0.8333, 0.1689], ["Ga", 0.5, 0.3333, 0.1689], ["Ga", 0.6667, 0.6667, 0.1689], ["Ga", 0.8333, 1.0, 0.1689], ["Ga", 0.6667, 0.1667, 0.1689], ["Ga", 0.8333, 0.5, 0.1689], ["Ga", 0.0, 0.8333, 0.1689], ["Ga", 1.0, 0.3333, 0.1689], ["N", 0.0, 0.5, 0.1827], ["N", 0.1667, 0.8333, 0.1827], ["N", 0.0, 0.0, 0.1827], ["N", 0.1667, 0.3333, 0.1827], ["N", 0.3333, 0.6667, 0.1827], ["N", 0.3333, 0.1667, 0.1827], ["N", 0.5, 0.5, 0.1827], ["N", 0.6667, 0.8333, 0.1827], ["N", 0.5, 0.0, 0.1827], ["N", 0.6667, 0.3333, 0.1827], ["N", 0.8333, 0.6667, 0.1827], ["N", 0.8333, 0.1667, 0.1827], ["Ga", 0.0, 0.5, 0.2252], ["Ga", 0.1667, 0.8333, 0.2252], ["Ga", 0.0, 0.0, 0.2252], ["Ga", 0.1667, 0.3333, 0.2252], ["Ga", 0.3333, 0.6667, 0.2252], ["Ga", 0.3333, 0.1667, 0.2252], ["Ga", 0.5, 0.5, 0.2252], ["Ga", 0.6667, 0.8333, 0.2252], ["Ga", 0.5, 0.0, 0.2252], ["Ga", 0.6667, 0.3333, 0.2252], ["Ga", 0.8333, 0.6667, 0.2252], ["Ga", 0.8333, 0.1667, 0.2252], ["N", 0.1667, 0.6667, 0.239], ["N", 0.3333, 1.0, 0.239], ["N", 0.1667, 0.1667, 0.239], ["N", 0.3333, 0.5, 0.239], ["N", 0.5, 0.8333, 0.239], ["N", 0.5, 0.3333, 0.239], ["N", 0.6667, 0.6667, 0.239], ["N", 0.8333, 1.0, 0.239], ["N", 0.6667, 0.1667, 0.239], ["N", 0.8333, 0.5, 0.239], ["N", 0.0, 0.8333, 0.239], ["N", 1.0, 0.3333, 0.239], ["H", 0.3333, 1.0, 0.2612], ["H", 0.1667, 0.1667, 0.2612], ["H", 0.3333, 0.5, 0.2612], ["H", 0.5, 0.8333, 0.2612], ["H", 0.6667, 0.6667, 0.2612], ["H", 0.6667, 0.1667, 0.2612], ["H", 0.8333, 0.5, 0.2612], ["H", 0.0, 0.8333, 0.2612], ["H", 1.0, 0.3333, 0.2612], ["O", 0.7559, 0.9496, 0.9123], ["O", 0.9085, 0.7666, 0.7487], ["Sc", 0.7113, 0.5343, 0.9383], ["O", 0.1926, 0.4982, 0.8135], ["O", 0.3196, 0.8182, 0.695], ["Al", 0.5629, 0.9524, 0.7958], ["Sc", 0.6718, 0.3717, 0.882], ["O", 0.9931, 0.0035, 0.6491], ["O", 0.0031, 0.5238, 0.7505], ["Al", 0.4506, 0.2645, 0.7251], ["O", 0.3269, 0.6666, 0.6461], ["O", 0.6647, 0.8495, 0.9606], ["O", 0.0891, 0.0576, 0.75], ["Sc", 0.4039, 0.1835, 0.8203], ["O", 0.7809, 0.2054, 0.7555], ["O", 0.6372, 0.8321, 0.6493], ["Al", 0.9918, 0.7951, 0.9429], ["O", 0.3646, 0.1917, 0.9593], ["O", 0.4872, 0.9515, 0.7618], ["O", 0.7818, 0.3099, 0.6966], ["O", 0.6985, 0.3429, 0.9597], ["O", 0.7952, 0.8948, 0.8549], ["Sc", 0.1129, 0.8608, 0.8351], ["Al", 0.2003, 0.5041, 0.9469], ["Sc", 0.3369, 0.157, 0.8852], ["Al", 0.2014, 0.3426, 0.8249], ["O", 0.8516, 0.497, 0.9063], ["Al", 0.5915, 0.813, 0.925], ["O", 0.4357, 0.8062, 0.9067], ["O", 0.0876, 0.9148, 0.6955], ["O", 0.357, 0.3435, 0.8294], ["O", 0.8717, 0.6485, 0.9653], ["O", 0.0864, 0.5768, 0.8627], ["Sc", 0.7132, 0.6505, 0.7651], ["O", 0.9681, 0.9107, 0.8082], ["O", 0.5555, 0.6592, 0.9071], ["O", 0.2511, 0.0258, 0.7951], ["O", 0.0535, 0.5141, 0.6965], ["O", 0.5215, 0.4881, 0.9586], ["Al", 0.002, 0.1606, 0.6646], ["O", 0.6032, 0.0154, 0.8652], ["O", 0.1563, 0.8643, 0.9639], ["O", 0.8376, 0.1696, 0.8369], ["O", 0.238, 0.5007, 0.9094], ["O", 0.9593, 0.2439, 0.9039], ["Sc", 0.8066, 0.0649, 0.8751], ["O", 0.1432, 0.3127, 0.648], ["Al", 0.1386, 0.3218, 0.8947], ["Al", 0.4299, 0.4883, 0.7154], ["Al", 0.1083, 0.4864, 0.7774], ["O", 0.2574, 0.6442, 0.7627], ["O", 0.0981, 0.7509, 0.9169], ["Al", 0.3964, 0.6306, 0.8921], ["O", 0.8518, 0.1598, 0.6488], ["O", 0.6224, 0.008, 0.6984], ["Sc", 0.5857, 0.0984, 0.7329], ["O", 0.2885, 0.8327, 0.8554], ["Al", 0.1297, 0.2257, 0.7339], ["O", 0.5084, 0.1973, 0.8587], ["Al", 0.0055, 0.6412, 0.8872], ["Al", 0.2859, 0.6801, 0.8365], ["Sc", 0.1891, 0.4997, 0.6669], ["Al", 0.6627, 0.1702, 0.8432], ["Sc", 0.9783, 0.3955, 0.8422], ["O", 0.9616, 0.7464, 0.8646], ["O", 0.6686, 0.3451, 0.6494], ["Al", 0.9825, 0.6637, 0.7671], ["O", 0.4715, 0.9911, 0.9601], ["Sc", 0.2924, 0.8435, 0.9377], ["O", 0.6537, 0.5376, 0.8652], ["Al", 0.0123, 0.858, 0.6613], ["Sc", 0.2062, 0.6639, 0.7223], ["Sc", 0.8898, 0.1799, 0.7907], ["Sc", 0.2855, 0.8315, 0.7781], ["Al", 0.372, 0.3358, 0.9397], ["O", 0.0913, 0.1975, 0.8016], ["O", 0.9367, 0.3777, 0.7985], ["O", 0.0944, 0.7248, 0.8001], ["O", 0.5925, 0.1231, 0.8081], ["Sc", 0.8774, 0.4903, 0.6703], ["O", 0.8818, 0.6814, 0.652], ["O", 0.4211, 0.1095, 0.7089], ["O", 0.3718, 0.1759, 0.6502], ["O", 0.5136, 0.333, 0.9141], ["Sc", 0.6822, 0.1474, 0.6681], ["O", 0.5132, 0.3959, 0.6977], ["Al", 0.8336, 0.9929, 0.9472], ["O", 0.963, 0.9514, 0.9586], ["O", 0.3774, 0.0147, 0.9062], ["Sc", 0.3165, 0.9799, 0.6757], ["O", 0.2516, 0.2616, 0.9076], ["O", 0.2325, 0.3701, 0.9596], ["O", 0.0764, 0.3284, 0.755], ["O", 0.7317, 0.9653, 0.7961], ["O", 0.3141, 0.3101, 0.7314], ["O", 0.5765, 0.3667, 0.8077], ["O", 0.8055, 0.5436, 0.7777], ["O", 0.489, 0.9929, 0.6493], ["Sc", 0.8596, 0.3167, 0.9309], ["Sc", 0.7108, 0.3391, 0.7828], ["Al", 0.794, 0.8688, 0.8169], ["O", 0.2279, 0.0607, 0.8515], ["Sc", 0.777, 0.734, 0.8796], ["O", 0.3892, 0.6256, 0.8553], ["O", 0.7792, 0.352, 0.8501], ["O", 0.4073, 0.8097, 0.81], ["O", 0.1494, 0.805, 0.7444], ["O", 0.3314, 0.5595, 0.701], ["Al", 0.1051, 0.0508, 0.7895], ["Al", 0.4305, 0.9296, 0.8791], ["Al", 0.0623, 0.8965, 0.7324], ["O", 0.5562, 0.5864, 0.7406], ["O", 0.3137, 0.6756, 0.9596], ["O", 0.6749, 0.6936, 0.8065], ["O", 0.1639, 0.873, 0.6451], ["O", 0.4875, 0.4778, 0.646], ["O", 0.1151, 0.32, 0.8575], ["O", 0.57, 0.2707, 0.7506], ["Al", 0.5066, 0.3466, 0.6609], ["O", 0.8374, 0.7348, 0.9194], ["O", 0.027, 0.209, 0.7022], ["Sc", 0.5541, 0.5111, 0.8284], ["O", 0.8472, 0.1508, 0.9598], ["Sc", 0.5303, 0.1732, 0.9375], ["Sc", 0.4874, 0.8183, 0.673], ["Sc", 0.9328, 0.3417, 0.7253], ["O", 0.0307, 0.4649, 0.9582], ["O", 0.6836, 0.2142, 0.909], ["O", 0.0071, 0.4847, 0.6439]]}, "structure_after_r2scan": {"lattice_angstrom": [[9.567, 5.524, 0.0], [-9.567, 5.524, 0.0], [0.0, 0.0, 46.137]], "sites_fractional": [["Ga", 0.0014, 0.5005, 0.6052], ["Ga", 0.1672, 0.8381, 0.6069], ["Ga", 0.999, 0.0039, 0.6073], ["Ga", 0.1683, 0.3342, 0.6079], ["Ga", 0.334, 0.6699, 0.6072], ["Ga", 0.3373, 0.1689, 0.6099], ["Ga", 0.5001, 0.504, 0.6075], ["Ga", 0.664, 0.8348, 0.6106], ["Ga", 0.4966, 0.9984, 0.6083], ["Ga", 0.6661, 0.3378, 0.608], ["Ga", 0.8354, 0.6696, 0.6105], ["Ga", 0.8382, 0.1685, 0.6078], ["N", 0.1666, 0.6712, 0.5936], ["N", 0.3351, 0.0038, 0.5939], ["N", 0.1699, 0.1678, 0.5951], ["N", 0.3314, 0.5013, 0.5938], ["N", 0.4998, 0.8358, 0.5937], ["N", 0.5005, 0.3342, 0.5936], ["N", 0.671, 0.6716, 0.5954], ["N", 0.8318, 0.0003, 0.5943], ["N", 0.6684, 0.169, 0.5962], ["N", 0.833, 0.5036, 0.5947], ["N", 0.9974, 0.8357, 0.5944], ["N", 0.0016, 0.3328, 0.593], ["Ga", 0.1674, 0.6679, 0.5515], ["Ga", 0.334, 0.0012, 0.5519], ["Ga", 0.1678, 0.1669, 0.5523], ["Ga", 0.333, 0.5, 0.5518], ["Ga", 0.5005, 0.8338, 0.552], ["Ga", 0.4996, 0.333, 0.5519], ["Ga", 0.668, 0.6681, 0.5528], ["Ga", 0.8324, 0.9993, 0.5521], ["Ga", 0.6668, 0.1669, 0.5526], ["Ga", 0.8326, 0.501, 0.552], ["Ga", 0.9988, 0.8331, 0.552], ["Ga", 0.0003, 0.3327, 0.5513], ["N", 0.0, 0.5, 0.538], ["N", 0.1667, 0.8333, 0.538], ["N", 0.0, 0.0, 0.538], ["N", 0.1667, 0.3333, 0.538], ["N", 0.3333, 0.6667, 0.538], ["N", 0.3333, 0.1667, 0.538], ["N", 0.5, 0.5, 0.538], ["N", 0.6667, 0.8333, 0.538], ["N", 0.5, 0.0, 0.538], ["N", 0.6667, 0.3333, 0.538], ["N", 0.8333, 0.6667, 0.538], ["N", 0.8333, 0.1667, 0.538], ["Ga", 0.0, 0.5, 0.4955], ["Ga", 0.1667, 0.8333, 0.4955], ["Ga", 0.0, 0.0, 0.4955], ["Ga", 0.1667, 0.3333, 0.4955], ["Ga", 0.3333, 0.6667, 0.4955], ["Ga", 0.3333, 0.1667, 0.4955], ["Ga", 0.5, 0.5, 0.4955], ["Ga", 0.6667, 0.8333, 0.4955], ["Ga", 0.5, 0.0, 0.4955], ["Ga", 0.6667, 0.3333, 0.4955], ["Ga", 0.8333, 0.6667, 0.4955], ["Ga", 0.8333, 0.1667, 0.4955], ["N", 0.1667, 0.6667, 0.4817], ["N", 0.3333, 1.0, 0.4817], ["N", 0.1667, 0.1667, 0.4817], ["N", 0.3333, 0.5, 0.4817], ["N", 0.5, 0.8333, 0.4817], ["N", 0.5, 0.3333, 0.4817], ["N", 0.6667, 0.6667, 0.4817], ["N", 0.8333, 1.0, 0.4817], ["N", 0.6667, 0.1667, 0.4817], ["N", 0.8333, 0.5, 0.4817], ["N", 0.0, 0.8333, 0.4817], ["N", 1.0, 0.3333, 0.4817], ["Ga", 0.1667, 0.6667, 0.4393], ["Ga", 0.3333, 1.0, 0.4393], ["Ga", 0.1667, 0.1667, 0.4393], ["Ga", 0.3333, 0.5, 0.4393], ["Ga", 0.5, 0.8333, 0.4393], ["Ga", 0.5, 0.3333, 0.4393], ["Ga", 0.6667, 0.6667, 0.4393], ["Ga", 0.8333, 1.0, 0.4393], ["Ga", 0.6667, 0.1667, 0.4393], ["Ga", 0.8333, 0.5, 0.4393], ["Ga", 0.0, 0.8333, 0.4393], ["Ga", 1.0, 0.3333, 0.4393], ["N", 0.0, 0.5, 0.4254], ["N", 0.1667, 0.8333, 0.4254], ["N", 0.0, 0.0, 0.4254], ["N", 0.1667, 0.3333, 0.4254], ["N", 0.3333, 0.6667, 0.4254], ["N", 0.3333, 0.1667, 0.4254], ["N", 0.5, 0.5, 0.4254], ["N", 0.6667, 0.8333, 0.4254], ["N", 0.5, 0.0, 0.4254], ["N", 0.6667, 0.3333, 0.4254], ["N", 0.8333, 0.6667, 0.4254], ["N", 0.8333, 0.1667, 0.4254], ["Ga", 0.0, 0.5, 0.383], ["Ga", 0.1667, 0.8333, 0.383], ["Ga", 0.0, 0.0, 0.383], ["Ga", 0.1667, 0.3333, 0.383], ["Ga", 0.3333, 0.6667, 0.383], ["Ga", 0.3333, 0.1667, 0.383], ["Ga", 0.5, 0.5, 0.383], ["Ga", 0.6667, 0.8333, 0.383], ["Ga", 0.5, 0.0, 0.383], ["Ga", 0.6667, 0.3333, 0.383], ["Ga", 0.8333, 0.6667, 0.383], ["Ga", 0.8333, 0.1667, 0.383], ["N", 0.1667, 0.6667, 0.3691], ["N", 0.3333, 1.0, 0.3691], ["N", 0.1667, 0.1667, 0.3691], ["N", 0.3333, 0.5, 0.3691], ["N", 0.5, 0.8333, 0.3691], ["N", 0.5, 0.3333, 0.3691], ["N", 0.6667, 0.6667, 0.3691], ["N", 0.8333, 1.0, 0.3691], ["N", 0.6667, 0.1667, 0.3691], ["N", 0.8333, 0.5, 0.3691], ["N", 0.0, 0.8333, 0.3691], ["N", 1.0, 0.3333, 0.3691], ["H", 0.3333, 1.0, 0.347], ["H", 0.1667, 0.1667, 0.347], ["H", 0.3333, 0.5, 0.347], ["H", 0.5, 0.8333, 0.347], ["H", 0.6667, 0.6667, 0.347], ["H", 0.6667, 0.1667, 0.347], ["H", 0.8333, 0.5, 0.347], ["H", 0.0, 0.8333, 0.347], ["H", 1.0, 0.3333, 0.347], ["Ga", 0.0016, 0.4965, 0.9978], ["Ga", 0.164, 0.8363, 0.003], ["Ga", 0.9975, 0.9935, 0.9994], ["Ga", 0.172, 0.3323, 0.999], ["Ga", 0.3314, 0.6689, 0.9999], ["Ga", 0.3348, 0.1643, 0.9987], ["Ga", 0.4997, 0.4963, 0.9987], ["Ga", 0.6621, 0.8294, 0.0013], ["Ga", 0.4962, 0.9972, 0.9992], ["Ga", 0.669, 0.3322, 0.9998], ["Ga", 0.8361, 0.6625, 0.004], ["Ga", 0.8343, 0.1652, 0.9999], ["N", 0.1631, 0.6652, 0.0136], ["N", 0.3344, 0.0014, 0.0148], ["N", 0.1655, 0.1627, 0.0123], ["N", 0.336, 0.5026, 0.0133], ["N", 0.4971, 0.8322, 0.0139], ["N", 0.5015, 0.3319, 0.0138], ["N", 0.6653, 0.6634, 0.0136], ["N", 0.8323, 0.9969, 0.0137], ["N", 0.6658, 0.1628, 0.0131], ["N", 0.8368, 0.4934, 0.0146], ["N", 0.9973, 0.8335, 0.0162], ["N", 0.0038, 0.3312, 0.013], ["Ga", 0.1655, 0.6656, 0.0561], ["Ga", 0.3343, 0.0013, 0.0565], ["Ga", 0.1667, 0.1661, 0.0555], ["Ga", 0.3341, 0.5006, 0.0558], ["Ga", 0.4991, 0.8335, 0.0563], ["Ga", 0.5003, 0.3332, 0.0558], ["Ga", 0.6655, 0.6657, 0.0563], ["Ga", 0.8338, 0.0, 0.0561], ["Ga", 0.6663, 0.1661, 0.0557], ["Ga", 0.8342, 0.4979, 0.0565], ["Ga", 0.9999, 0.8342, 0.0575], ["Ga", 0.0008, 0.3334, 0.0556], ["N", 0.0, 0.5, 0.0702], ["N", 0.1667, 0.8333, 0.0702], ["N", 0.0, 0.0, 0.0702], ["N", 0.1667, 0.3333, 0.0702], ["N", 0.3333, 0.6667, 0.0702], ["N", 0.3333, 0.1667, 0.0702], ["N", 0.5, 0.5, 0.0702], ["N", 0.6667, 0.8333, 0.0702], ["N", 0.5, 0.0, 0.0702], ["N", 0.6667, 0.3333, 0.0702], ["N", 0.8333, 0.6667, 0.0702], ["N", 0.8333, 0.1667, 0.0702], ["Ga", 0.0, 0.5, 0.1126], ["Ga", 0.1667, 0.8333, 0.1126], ["Ga", 0.0, 0.0, 0.1126], ["Ga", 0.1667, 0.3333, 0.1126], ["Ga", 0.3333, 0.6667, 0.1126], ["Ga", 0.3333, 0.1667, 0.1126], ["Ga", 0.5, 0.5, 0.1126], ["Ga", 0.6667, 0.8333, 0.1126], ["Ga", 0.5, 0.0, 0.1126], ["Ga", 0.6667, 0.3333, 0.1126], ["Ga", 0.8333, 0.6667, 0.1126], ["Ga", 0.8333, 0.1667, 0.1126], ["N", 0.1667, 0.6667, 0.1265], ["N", 0.3333, 1.0, 0.1265], ["N", 0.1667, 0.1667, 0.1265], ["N", 0.3333, 0.5, 0.1265], ["N", 0.5, 0.8333, 0.1265], ["N", 0.5, 0.3333, 0.1265], ["N", 0.6667, 0.6667, 0.1265], ["N", 0.8333, 1.0, 0.1265], ["N", 0.6667, 0.1667, 0.1265], ["N", 0.8333, 0.5, 0.1265], ["N", 0.0, 0.8333, 0.1265], ["N", 1.0, 0.3333, 0.1265], ["Ga", 0.1667, 0.6667, 0.1689], ["Ga", 0.3333, 1.0, 0.1689], ["Ga", 0.1667, 0.1667, 0.1689], ["Ga", 0.3333, 0.5, 0.1689], ["Ga", 0.5, 0.8333, 0.1689], ["Ga", 0.5, 0.3333, 0.1689], ["Ga", 0.6667, 0.6667, 0.1689], ["Ga", 0.8333, 1.0, 0.1689], ["Ga", 0.6667, 0.1667, 0.1689], ["Ga", 0.8333, 0.5, 0.1689], ["Ga", 0.0, 0.8333, 0.1689], ["Ga", 1.0, 0.3333, 0.1689], ["N", 0.0, 0.5, 0.1827], ["N", 0.1667, 0.8333, 0.1827], ["N", 0.0, 0.0, 0.1827], ["N", 0.1667, 0.3333, 0.1827], ["N", 0.3333, 0.6667, 0.1827], ["N", 0.3333, 0.1667, 0.1827], ["N", 0.5, 0.5, 0.1827], ["N", 0.6667, 0.8333, 0.1827], ["N", 0.5, 0.0, 0.1827], ["N", 0.6667, 0.3333, 0.1827], ["N", 0.8333, 0.6667, 0.1827], ["N", 0.8333, 0.1667, 0.1827], ["Ga", 0.0, 0.5, 0.2252], ["Ga", 0.1667, 0.8333, 0.2252], ["Ga", 0.0, 0.0, 0.2252], ["Ga", 0.1667, 0.3333, 0.2252], ["Ga", 0.3333, 0.6667, 0.2252], ["Ga", 0.3333, 0.1667, 0.2252], ["Ga", 0.5, 0.5, 0.2252], ["Ga", 0.6667, 0.8333, 0.2252], ["Ga", 0.5, 0.0, 0.2252], ["Ga", 0.6667, 0.3333, 0.2252], ["Ga", 0.8333, 0.6667, 0.2252], ["Ga", 0.8333, 0.1667, 0.2252], ["N", 0.1667, 0.6667, 0.239], ["N", 0.3333, 1.0, 0.239], ["N", 0.1667, 0.1667, 0.239], ["N", 0.3333, 0.5, 0.239], ["N", 0.5, 0.8333, 0.239], ["N", 0.5, 0.3333, 0.239], ["N", 0.6667, 0.6667, 0.239], ["N", 0.8333, 1.0, 0.239], ["N", 0.6667, 0.1667, 0.239], ["N", 0.8333, 0.5, 0.239], ["N", 0.0, 0.8333, 0.239], ["N", 1.0, 0.3333, 0.239], ["H", 0.3333, 1.0, 0.2612], ["H", 0.1667, 0.1667, 0.2612], ["H", 0.3333, 0.5, 0.2612], ["H", 0.5, 0.8333, 0.2612], ["H", 0.6667, 0.6667, 0.2612], ["H", 0.6667, 0.1667, 0.2612], ["H", 0.8333, 0.5, 0.2612], ["H", 0.0, 0.8333, 0.2612], ["H", 1.0, 0.3333, 0.2612], ["O", 0.7437, 0.9491, 0.9127], ["O", 0.9019, 0.7666, 0.7491], ["Sc", 0.7007, 0.5425, 0.9381], ["O", 0.2284, 0.5191, 0.8118], ["O", 0.3187, 0.8247, 0.6944], ["Al", 0.5707, 0.9719, 0.7933], ["Sc", 0.6528, 0.3739, 0.8815], ["O", 0.9922, 0.009, 0.6491], ["O", 0.0051, 0.5323, 0.7523], ["Al", 0.445, 0.2706, 0.7249], ["O", 0.325, 0.6682, 0.6467], ["O", 0.6598, 0.8494, 0.9612], ["O", 0.077, 0.0603, 0.7503], ["Sc", 0.3922, 0.1894, 0.8203], ["O", 0.7802, 0.2228, 0.7579], ["O", 0.6379, 0.8417, 0.6488], ["Al", 0.9822, 0.8013, 0.9439], ["O", 0.3541, 0.1871, 0.9592], ["O", 0.4868, 0.9687, 0.7605], ["O", 0.7782, 0.3137, 0.698], ["O", 0.6874, 0.3358, 0.9596], ["O", 0.7842, 0.9011, 0.855], ["Sc", 0.0876, 0.8486, 0.835], ["Al", 0.1939, 0.5031, 0.9462], ["Sc", 0.3205, 0.1484, 0.8847], ["Al", 0.1956, 0.3485, 0.8254], ["O", 0.8207, 0.4969, 0.909], ["Al", 0.5814, 0.8115, 0.9263], ["O", 0.4291, 0.8002, 0.9066], ["O", 0.0813, 0.9188, 0.696], ["O", 0.3419, 0.3369, 0.834], ["O", 0.8605, 0.6517, 0.9654], ["O", 0.0408, 0.5513, 0.8718], ["Sc", 0.7058, 0.6524, 0.7666], ["O", 0.961, 0.9132, 0.809], ["O", 0.5521, 0.6585, 0.9088], ["O", 0.247, 0.0369, 0.7938], ["O", 0.0467, 0.5258, 0.6973], ["O", 0.5083, 0.482, 0.9586], ["Al", 0.0005, 0.1662, 0.6648], ["O", 0.5872, 0.0143, 0.8649], ["O", 0.1491, 0.8644, 0.9645], ["O", 0.8224, 0.1747, 0.8383], ["O", 0.2363, 0.5002, 0.9088], ["O", 0.9483, 0.2451, 0.9034], ["Sc", 0.7904, 0.0679, 0.8758], ["O", 0.1419, 0.3187, 0.6483], ["Al", 0.128, 0.3222, 0.8942], ["Al", 0.4223, 0.4924, 0.7166], ["Al", 0.1193, 0.5005, 0.7783], ["O", 0.26, 0.6615, 0.7631], ["O", 0.0822, 0.7563, 0.9179], ["Al", 0.3956, 0.6278, 0.8917], ["O", 0.851, 0.1654, 0.6489], ["O", 0.6215, 0.0161, 0.6982], ["Sc", 0.5915, 0.1165, 0.732], ["O", 0.2878, 0.7995, 0.8549], ["Al", 0.1238, 0.2302, 0.7342], ["O", 0.4935, 0.1973, 0.8586], ["Al", 0.9754, 0.6395, 0.8907], ["Al", 0.3282, 0.6896, 0.832], ["Sc", 0.1821, 0.5043, 0.6678], ["Al", 0.6456, 0.1704, 0.8437], ["Sc", 0.9573, 0.3958, 0.8463], ["O", 0.941, 0.7426, 0.8652], ["O", 0.6669, 0.3481, 0.6498], ["Al", 0.9781, 0.6679, 0.7679], ["O", 0.4625, 0.9877, 0.9596], ["Sc", 0.2791, 0.8405, 0.9375], ["O", 0.64, 0.5415, 0.8658], ["Al", 0.0103, 0.8629, 0.6617], ["Sc", 0.2057, 0.6747, 0.7226], ["Sc", 0.8933, 0.1968, 0.7921], ["Sc", 0.2857, 0.8485, 0.778], ["Al", 0.3584, 0.329, 0.9394], ["O", 0.0872, 0.2024, 0.8023], ["O", 0.9657, 0.3959, 0.8021], ["O", 0.0913, 0.734, 0.7999], ["O", 0.5847, 0.1327, 0.8077], ["Sc", 0.8755, 0.4965, 0.6712], ["O", 0.8812, 0.6856, 0.6518], ["O", 0.4258, 0.1216, 0.7077], ["O", 0.3711, 0.1827, 0.6499], ["O", 0.4943, 0.3231, 0.9136], ["Sc", 0.6821, 0.156, 0.6681], ["O", 0.5056, 0.4024, 0.6978], ["Al", 0.8259, 0.9937, 0.9472], ["O", 0.958, 0.9554, 0.9588], ["O", 0.3634, 0.0045, 0.9052], ["Sc", 0.3169, 0.9872, 0.6755], ["O", 0.2347, 0.2545, 0.9072], ["O", 0.2228, 0.3673, 0.9592], ["O", 0.0772, 0.3381, 0.7552], ["O", 0.7364, 0.98, 0.7954], ["O", 0.3078, 0.3122, 0.732], ["O", 0.5544, 0.3767, 0.8066], ["O", 0.8024, 0.548, 0.7793], ["O", 0.488, 0.9989, 0.6491], ["Sc", 0.847, 0.3175, 0.9311], ["Sc", 0.6913, 0.344, 0.7844], ["Al", 0.7866, 0.8762, 0.8171], ["O", 0.2145, 0.0417, 0.8517], ["Sc", 0.7611, 0.7396, 0.8803], ["O", 0.4158, 0.626, 0.8544], ["O", 0.7559, 0.3546, 0.8485], ["O", 0.4253, 0.8254, 0.8076], ["O", 0.1481, 0.8156, 0.7446], ["O", 0.3181, 0.5582, 0.7027], ["Al", 0.0966, 0.0543, 0.7896], ["Al", 0.4166, 0.9164, 0.8789], ["Al", 0.0541, 0.9003, 0.7329], ["O", 0.55, 0.5901, 0.7415], ["O", 0.3075, 0.6741, 0.9593], ["O", 0.6668, 0.7004, 0.8074], ["O", 0.1622, 0.879, 0.6453], ["O", 0.4946, 0.4867, 0.6457], ["O", 0.1063, 0.3307, 0.8572], ["O", 0.5648, 0.2804, 0.7505], ["Al", 0.5052, 0.3526, 0.6613], ["O", 0.83, 0.7424, 0.9197], ["O", 0.0244, 0.2152, 0.7023], ["Sc", 0.5339, 0.5201, 0.8303], ["O", 0.8389, 0.1513, 0.9597], ["Sc", 0.5202, 0.1701, 0.9367], ["Sc", 0.4894, 0.8287, 0.6729], ["Sc", 0.9318, 0.3553, 0.7272], ["O", 0.0248, 0.4668, 0.9576], ["O", 0.6748, 0.2133, 0.9081], ["O", 0.0017, 0.4855, 0.6445]]}, "definitions": "The barrier for holes is the channel's valence edge less the insulator's, and that for electrons is the insulator's conduction edge less the channel's. By our own rule, the glass's valence edge passes over one filled level for every 20 anions, which in oxides usually puts it 0.2 to 0.7 eV under the highest, and with nitrogen can put it further. Its conduction edge passes over up to as many empty levels that are spread over fewer than ten atoms.", "run_times": ["r²SCAN and HSE06 on the channel's crystal (4 atoms): 11 s on 16 vCPUs (Intel Xeon).", "melt, quench and vibrations of the glass with PET-MAD, 6 runs (115 atoms): 2,733 to 3,621 s each on 4 vCPUs (AMD EPYC).", "r²SCAN relaxation of the glass in the DFT code, 6 runs (115 atoms): 91 to 997 s each on 16 vCPUs (AMD EPYC, Intel Xeon).", "levels of the glass in the DFT code, once with HSE06 and twice with dielectric-dependent PBE0, 6 runs (115 atoms): 231 to 349 s each on 16 vCPUs (AMD EPYC, Intel Xeon).", "melt and quench of the insulator on the channel with PET-MAD, 10 runs (297 atoms): 709 to 1,213 s each on 16 vCPUs (AMD EPYC, Intel Xeon).", "r²SCAN relaxation of the stack in the DFT code, 10 runs (387 atoms): 383 to 1,516 s each on 16 vCPUs (AMD EPYC, Intel Xeon)."]}